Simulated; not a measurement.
{"formula": "ScPd5Cu2", "space_group": "Pbam", "property": "electric field gradients and quadrupole couplings", "method": {"name": "r²SCAN", "program": "our DFT code", "known_error": "In our tests on 74 crystals, 83 quadrupole couplings of various elements lay typically 10% from the measured ones, and within 25% four times in five, though small ones can be far off."}, "notes": ["The gradients are for atoms at rest. Vzz is the tensor's principal value of largest size. A coupling is the size of eQVzz/h, for the isotope's tabulated quadrupole moment Q (Stone, IAEA, INDC(NDS)-0833, 2021). A site's number counts its element's sites in the structure's order."], "caution": "Some of these results are doubtful; see the notes after them.", "values": {"sites": {"Sc": {"Vzz_1e21_V_per_m2": 1.19, "asymmetry": 0.54, "isotope": "45Sc", "quadrupole_coupling_size_MHz": 6.32, "highest_NQR_line_MHz": 1.31}, "Pd1": {"Vzz_1e21_V_per_m2": 12.6, "asymmetry": 0.18, "isotope": "105Pd", "quadrupole_coupling_size_MHz": 202, "highest_NQR_line_MHz": 60.1}, "Pd2": {"Vzz_1e21_V_per_m2": 4.39, "asymmetry": 0.33, "isotope": "105Pd", "quadrupole_coupling_size_MHz": 70.1, "highest_NQR_line_MHz": 20.6}, "Pd3": {"Vzz_1e21_V_per_m2": -5.47, "asymmetry": 0.98, "isotope": "105Pd", "quadrupole_coupling_size_MHz": 87.4, "highest_NQR_line_MHz": 23.2}, "Cu": {"Vzz_1e21_V_per_m2": -1.56, "asymmetry": 0.57, "Vzz_axis": "at 47° to its shortest bond (to Pd)", "isotope": "63Cu", "quadrupole_coupling_size_MHz": 8.28, "highest_NQR_line_MHz": 4.36}}}, "structure": {"cell": {"a": 5.418, "b": 10.791, "c": 3.989}, "sites": [["Sc", "2a", 0, 0, 0], ["Pd", "2c", 0, 0.5, 0], ["Pd", "4g", 0.0387, 0.2446, 0], ["Pd", "4h", 0.2251, 0.881, 0.5], ["Cu", "4h", 0.2154, 0.6322, 0.5]], "relaxed_in": "r²SCAN", "starting_structure": "a calculated one from the Alexandria database"}, "ground_state": {"method": "r²SCAN", "program": "our DFT code", "energy_above_hull_meV_per_atom": 60, "magnetic_order": "none"}, "notes_on_the_results": {"notes": ["By Löwdin's projections, Cu's d orbitals hold 9.77 electrons, and dxy + dx²−y² − (dxz + dyz)/2 − dz² is −0.01, with z along the axis of Vzz. These counts move charge from anions to cations, so they compare only between sites with like neighbours, and to about 0.03 electron. A positive imbalance makes Vzz more positive, but uneven p orbitals, which aren't counted, often outweigh it.", "The gradient at Pd1, Pd2 and Pd3 is what is left of large parts that cancel. In our repeats of gradients over 0.3 × 10²¹ V/m² that passed our other checks, our DFT code's and VASP's sizes differed by over a quarter at 3 of 36 sites of Pd and 12 of 55 of Pt.", "At Sc, Pd1, Pd2 and Pd3, a coarser mesh of k-points may change the gradient by up to a quarter, or by 0.04 × 10²¹ V/m² where it is small.", "Where the asymmetry is near 1, Vzz's sign and axis say little."]}, "run_times": {"this_property": ["Our DFT code, r²SCAN single point with electric field gradients, 2 runs (16 atoms): 23 s (378 k-points) and 40 s (800 k-points) on 16 vCPUs (Intel Xeon).", "Our DFT code, r²SCAN single point (16 atoms, 378 k-points): 32 s on 16 vCPUs (Intel Xeon).", "Together these used 25 vCPU-minutes."]}}